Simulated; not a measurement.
{"formula": "WFeRhPt", "space_group": "I-4m2", "property": "relaxed structure and formation energy", "method": {"name": "r²SCAN", "program": "dft", "known_error": "On magnetic metals in our tests, it missed measured formation enthalpies by 0.08 eV per atom and volumes by 2% on average. Its competing phases and elements may have used any of our builds. Put on one zero, their energies agreed within 0.13 meV per atom in nine of ten, but about one magnetic run in fifty ended in another state."}, "notes": ["A learned potential took the relaxation's first steps, and DFT finished it. No distortion of lower symmetry was looked for, except any that an order of spins or orbitals brings, so the crystal may be unstable against one.", "The values with spin–orbit coupling rest on a further run, with no atom moved and the spins started along c. All the others leave it out.", "The hull is built from a list of measured and predicted phases of these elements, in the same method. Most of those were relaxed by a learned potential and then loosely by DFT, which in a few left the potential's cell as it was.", "In our tests the cohesive energies of 22 transition metals missed by 0.4 eV per atom on average, and a compound carries its elements' errors in proportion.", "The states at the Fermi level are averaged over about 0.1 eV.", "Our list of phases has no other structure of this formula, so none was compared.", "r²SCAN puts the magnetic metals Cr, Fe and Co too low in energy beside many of their compounds, so one that has been made can seem unstable, most of all where that element is among its competing phases. In our tests, the formation energies of CoSb, Co₂P, Zr₂Co, HfCo₂, FeGe, FeSi and Cr₃Si lay about 0.1 to 0.2 eV per atom above measured ones, but those of Pt's alloys with Cr or Fe (CrPt₃, FePt, FePt₃ and Fe₃Pt) lay about as far below.", "r²SCAN can give a metal moments that are too large, or that the real one lacks, and can choose the wrong order."], "values": {"formation_energy_eV_per_atom": -0.236, "energy_above_hull_meV_per_atom": 34, "cohesive_energy_eV_per_atom": 6.17, "band_gap_eV": 0.0, "states_at_fermi_level_per_eV_per_atom": 0.41, "unenhanced_sommerfeld_coefficient_mJ_per_K2_per_mol_of_atoms": 0.97, "density_g_per_cm3": 15.83, "volume_Å3_per_atom": 14.1, "magnetic_order": "ferromagnetic", "kind_of_order_is_decided_in_this_method": true, "net_moment_μB_per_formula_unit": 2.59, "formation_energy_with_spin_orbit_eV_per_atom": -0.229, "band_gap_with_spin_orbit_eV": 0.0, "states_at_fermi_level_with_spin_orbit_per_eV_per_atom": 0.42, "dimensions_of_bonding": 3, "is_polar": false, "nearest_neighbours_Å": {"Rh–Pt": 2.71, "W–Fe": 2.71}, "neighbours": {"W": "4 Fe at 2.71 Å, 4 Rh at 2.71 Å and 4 Pt at 2.71 Å [cuboctahedron]", "Fe": "4 W at 2.71 Å, 4 Rh at 2.71 Å and 4 Pt at 2.71 Å [cuboctahedron]", "Rh": "4 Pt at 2.71 Å, 4 W at 2.71 Å and 4 Fe at 2.71 Å [cuboctahedron]", "Pt": "4 Rh at 2.71 Å, 4 W at 2.71 Å and 4 Fe at 2.71 Å [cuboctahedron]"}, "shortest_distances_of_other_pairs_Å": {"W–W": 3.83, "Fe–Fe": 3.83, "Rh–Rh": 3.83, "Pt–Pt": 3.83}, "lowest_mixture_of_other_formulas": [{"formula": "FePt", "space_group": "P4/mmm", "share_of_atoms": 0.5, "formation_energy_eV_per_atom": -0.341, "structure_is_from": "the Materials Project"}, {"formula": "WRh2", "space_group": "Pnma", "share_of_atoms": 0.375, "formation_energy_eV_per_atom": -0.264, "structure_is_from": "Alexandria"}, {"formula": "W", "share_of_atoms": 0.125}], "energy_above_that_mixture_meV_per_atom": 34}, "structure": {"cell": {"a": 3.833, "c": 7.676}, "sites": [["W", "2a", 0, 0, 0], ["Fe", "2b", 0, 0, 0.5], ["Rh", "2c", 0, 0.5, 0.25], ["Pt", "2d", 0, 0.5, 0.75]], "relaxed_in": "r²SCAN", "before_relaxation": {"source": "a calculated one from the Alexandria database", "space_group": "I-4m2", "cell": {"a": 3.847, "c": 7.74}, "sites": [["W", "2a", 0, 0, 0], ["Fe", "2b", 0, 0, 0.5], ["Rh", "2c", 0, 0.5, 0.25], ["Pt", "2d", 0, 0.5, 0.75]]}}, "notes_on_the_results": {"notes": ["The formation energy is relative to bcc W, ferromagnetic bcc Fe, fcc Rh and fcc Pt."]}, "run_times": {"relaxation_and_ground_state": ["The learned potential PET-OMat, first guess at the structure, which DFT may not use (4 atoms): 9 s on 4 vCPUs (AMD EPYC).", "r²SCAN single point, 2 runs (4 atoms, spin-polarised): 12 s (147 k-points) and 26 s (800 k-points, light settings) on 4 vCPUs (AMD EPYC).", "r²SCAN relaxation (4 atoms, 800 k-points, spin-polarised, 5 steps): 17 s on 4 vCPUs (AMD EPYC).", "r²SCAN relaxation, 5 runs (spin-polarised): from 18 s (8 atoms, 384 k-points, 5 steps) to 59 s (16 atoms, 200 k-points, 5 steps) on 16 vCPUs (AMD EPYC), summing to 2.9 min.", "r²SCAN single point, 7 runs (light settings): from 8 s (4 atoms, 800 k-points) to 23 s (8 atoms, 432 k-points, spin-polarised) on 4 vCPUs (AMD EPYC), summing to 84 s.", "r²SCAN single point, 5 runs (spin-polarised): from 13 s (8 atoms, 500 k-points, light settings) to 55 s (16 atoms, 405 k-points) on 16 vCPUs (AMD EPYC), summing to 2.2 min.", "r²SCAN single point with band energies (4 atoms, 3,456 k-points, bands at 301 k-points, spin-polarised): 15 s on 16 vCPUs (AMD EPYC).", "r²SCAN single point with density of states (4 atoms, 15×15×15 k-mesh, spin-polarised): 14 s on 16 vCPUs (AMD EPYC).", "r²SCAN+SOC single point with density of states (4 atoms, 15×15×15 k-mesh): 40 s on 16 vCPUs (AMD EPYC).", "Together these used 1.8 vCPU-hours."]}}